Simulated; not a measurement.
{"formula": "CrNpOS2", "space_group": "C2/m", "property": "relaxed structure and formation energy", "method": {"name": "r²SCAN", "program": "dft", "known_error": "On compounds of Pa to Cm in our tests, with or without rVV10, it missed over 50 measured formation enthalpies by 0.07 to 0.08 eV per atom and 147 volumes by 2.2% on average."}, "notes": ["The hull is built from a list of measured and predicted phases of these elements, in the same method. Most of those were relaxed by a learned potential and then loosely by DFT, which in a few left the potential's cell as it was.", "In our tests the cohesive energies of 22 transition metals missed by 0.4 eV per atom on average, and a compound carries its elements' errors in proportion.", "In our tests the cohesive energies of Th to Cm missed by up to 1 eV per atom.", "A label such as Cr1 counts that element's sites, in the structure's order.", "Our list of phases has no other structure of this formula, so none was compared.", "A partly filled 5f shell has several states in r²SCAN, and a calculation can end in one that is up to 0.1 eV per atom above the lowest, with another gap and another ranking of the magnetic orders.", "The moments on neptunium are the spins alone, without the orbital moment, which opposes the spin and is usually as large or larger. The real moments on neptunium, and their order, may be quite different, or they may vanish.", "Neptunium has no stable isotope, so this crystal is radioactive.", "r²SCAN can give a metal moments that are too large, or that the real one lacks, and can choose the wrong order."], "caution": "Some of these results are doubtful; see the notes after them.", "structure": {"cell": {"a": 11.417, "b": 3.665, "c": 7.923, "beta": 90.89}, "sites": [["Cr", "2a", 0, 0, 0], ["Cr", "2d", 0, 0.5, 0.5], ["Np", "4i", 0.2341, 0, 0.2898], ["O", "4i", 0.3335, 0, 0.5612], ["S", "4i", 0.0453, 0, 0.6983], ["S", "4i", 0.3619, 0, 0.9678]], "relaxed_in": "r²SCAN", "before_relaxation": {"source": "a calculated one from the Open Quantum Materials Database", "space_group": "C2/m", "cell": {"a": 11.615, "b": 3.733, "c": 7.987, "beta": 90.11}, "sites": [["Cr", "2a", 0, 0, 0], ["Cr", "2d", 0, 0.5, 0.5], ["Np", "4i", 0.2343, 0, 0.291], ["O", "4i", 0.3333, 0, 0.5596], ["S", "4i", 0.0434, 0, 0.6981], ["S", "4i", 0.3639, 0, 0.9702]]}}, "values": {"formation_energy_eV_per_atom": -2.136, "energy_above_hull_meV_per_atom": 0, "cohesive_energy_eV_per_atom": 5.45, "band_gap_eV": 0.0, "states_at_fermi_level_per_eV_per_atom": 0.03, "unenhanced_sommerfeld_coefficient_mJ_per_K2_per_mol_of_atoms": 0.07, "density_g_per_cm3": 7.4, "volume_Å3_per_atom": 16.57, "magnetic_order": "ferrimagnetic", "kind_of_order_is_decided_in_this_method": false, "net_moment_μB_per_formula_unit": 4.0, "formation_energy_with_spin_orbit_eV_per_atom": -2.099, "band_gap_with_spin_orbit_eV": 0.0, "states_at_fermi_level_with_spin_orbit_per_eV_per_atom": null, "dimensions_of_bonding": 3, "is_polar": false, "nearest_neighbours_Å": {"Cr–O": 1.97, "Np–O": 2.32, "Cr–S": 2.43}, "neighbours": {"Cr1": "6 S (4 at 2.43 and 2 at 2.45 Å) [CrS₆ octahedron, angles 82 to 98°]", "Cr2": "2 O at 1.97 Å (180° apart) and 4 S at 2.46 Å [CrO₂S₄ octahedron, angles 84 to 96°]", "Np": "3 O (2 at 2.32 and 1 at 2.42 Å) and 6 S at 2.94 to 3.19 Å", "O": "1 Cr at 1.97 Å and 3 Np (2 at 2.32 and 1 at 2.42 Å)", "S1": "3 Cr (1 at 2.45 and 2 at 2.46 Å) and 3 Np (2 at 3.12 and 1 at 3.19 Å)", "S2": "2 Cr at 2.43 Å (98° apart) and 3 Np (2 at 2.94 and 1 at 2.96 Å)"}, "shortest_distances_of_other_pairs_Å": {"Cr–Np": 3.44, "Cr–Cr": 3.67, "Np–Np": 3.67}, "lowest_mixture_of_other_formulas": [{"formula": "Cr3S4", "space_group": "C2/m", "share_of_atoms": 0.35, "formation_energy_eV_per_atom": -1.019, "structure_is_from": "the Materials Project"}, {"formula": "CrNpS3", "space_group": "Pnma", "share_of_atoms": 0.25, "formation_energy_eV_per_atom": -1.627, "structure_is_from": "Alexandria"}, {"formula": "Np2O2S", "space_group": "P-3m1", "share_of_atoms": 0.25, "formation_energy_eV_per_atom": -3.15, "structure_is_from": "the Materials Project"}, {"formula": "NpO2", "space_group": "Fm-3m", "share_of_atoms": 0.15, "formation_energy_eV_per_atom": -3.689, "structure_is_from": "the Materials Project"}], "energy_above_that_mixture_meV_per_atom": -31}, "notes_on_the_results": {"notes": ["DFT reaches this structure both by itself and after a learned potential has taken the relaxation's first steps. No distortion of lower symmetry was looked for, except any that an order of spins or orbitals brings, so the crystal may be unstable against one.", "The values with spin–orbit coupling rest on a further run, with no atom moved and the spins started along c. All the others leave it out. With Pa to Cm we haven't tested the coupling's effect on the formation energy against measurement, and it can differ much between functionals and between programs. The states vary steeply with energy near the Fermi level, so their average can be far from the density at that level itself.", "The states at the Fermi level are averaged over about 0.1 eV. Its bands overlap so little that this average may be what gives it most of them, so they and the Sommerfeld coefficient are only rough.", "Through its 6 S, Cr1 shares faces with 2 Np, edges with 2 Cr and 4 Np, and corners with 4 Cr (Cr–S–Cr 125°) and 4 Np. Through its 2 O and 4 S, Cr2 shares faces with 2 Np, edges with 2 Cr and 4 Np, and corners with 4 Cr (Cr–S–Cr 125°) and 4 Np. Through its 3 O and 6 S, Np shares faces with 2 Cr and 2 Np, edges with 4 Cr and 4 Np, and corners with 4 Cr and 4 Np.", "The formation energy is relative to antiferromagnetic bcc Cr, α-Np, O₂ molecules and orthorhombic S₈.", "The relaxed crystal is itself among the listed phases, one from OQMD.", "The magnetic order is undecided, since the lowest states are too close to rank with confidence.", "Any gap is under 0.05 eV, as the valence and conduction bands touch or nearly do. They are at most 0.01 eV apart. r²SCAN puts the filled 5f levels of neptunium too high and the empty ones too low, which can close a gap, and then makes its magnetic order unreliable.", "With spin–orbit coupling any gap is at most 0.02 eV.", "Its bands, in r²SCAN, touch or overlap only slightly, and that functional can close a real gap."]}, "run_times": {"relaxation_and_ground_state": ["The learned potential PET-OMat, first guess at the structure, which DFT may not use (10 atoms): 12 s on 4 vCPUs (AMD EPYC).", "r²SCAN single point, 2 runs (10 atoms, spin-polarised): 66 s (48 k-points) and 96 s (60 k-points) on 4 vCPUs (Intel Xeon).", "r²SCAN single point, 39 runs (spin-polarised): from 13 s (10 atoms, 240 k-points, light settings) to 6.7 min (20 atoms, 120 k-points, light settings) on 16 vCPUs, summing to 50 min.", "r²SCAN single point (40 atoms, 72 k-points, spin-polarised, light settings): 8.8 min on 32 vCPUs (Intel Xeon).", "r²SCAN relaxation, 8 runs (spin-polarised): from 41 s (10 atoms, 240 k-points, 4 steps) to 4.7 min (20 atoms, 60 k-points, 7 steps) on 16 vCPUs, summing to 21 min.", "r²SCAN single point, with its SCF unconverged (40 atoms, 72 k-points, spin-polarised, light settings): 13 min on 16 vCPUs (AMD EPYC).", "r²SCAN single point with band energies, 4 runs (10 atoms, 588 k-points, spin-polarised): from 45 s (bands at 5 k-points) to 1.9 min (bands at 32 k-points) on 16 vCPUs, summing to 4.9 min.", "r²SCAN single point with density of states (10 atoms, 108 k-points, 864-point k-mesh for the density of states, spin-polarised): 23 s on 16 vCPUs (AMD EPYC).", "r²SCAN+SOC single point with density of states (10 atoms, 108 k-points, 864-point k-mesh for the density of states): 2.0 min on 16 vCPUs (AMD EPYC).", "r²SCAN+SOC single point with band energies (10 atoms, 108 k-points, bands at 19 k-points): 4.2 min on 16 vCPUs (Intel Xeon).", "Together these used 30 vCPU-hours."]}}